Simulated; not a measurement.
{"formula": "HfZrTa4", "space_group": "F-43m", "property": "magnetic ground state among collinear orders", "method": {"name": "r²SCAN", "program": "dft", "known_error": "On metals with no moment on V to Ni or in an f shell in our tests, it told rightly whether a magnet has a net moment or is an antiferromagnet in 4 of 7, gave moments to 7 of 18 that have no magnetic order, and made weak magnets' moments several times too large. Its competing phases and elements may have used any of our builds. Put on one zero, their energies agreed within 0.13 meV per atom in nine of ten, but about one magnetic run in fifty ended in another state."}, "notes": ["The moments are spins alone, and a site's is that within a sphere whose radius is about 0.4 of its atom's shortest bond.", "The values with spin–orbit coupling rest on a further run, with no atom moved and the spins started along c. All the others leave it out."], "caution": "Some of these results are doubtful; see the notes after them.", "structure": {"cell": {"a": 7.838}, "sites": [["Hf", "4a", 0, 0, 0], ["Zr", "4c", 0.25, 0.25, 0.25], ["Ta", "16e", 0.625, 0.625, 0.625]], "relaxed_in": "r²SCAN", "starting_structure": "a calculated one from the Alexandria database"}, "values": {"magnetic_order": "ferromagnetic", "kind_of_order_is_decided_in_this_method": true, "net_moment_μB_per_formula_unit": 1.86, "magnetisation_T": 0.18, "site_moments_μB": {"Hf": 0.26, "Zr": 0.36, "Ta": 0.09}, "spin_polarisation_at_fermi_level_percent": -34, "with_spin_orbit": {"sizes_of_spin_moments_μB": {"Hf": 0.2, "Zr": 0.28}, "net_spin_moment_μB_per_formula_unit": 1.59}, "without_it_on_the_same_k_points": {"sizes_of_spin_moments_μB": {"Hf": 0.26, "Zr": 0.37}, "net_spin_moment_μB_per_formula_unit": 2.06}, "list_of_orders": [{"order": "parallel spins", "energy_meV_per_magnetic_atom": 0}, {"order": "no moments", "energy_meV_per_magnetic_atom": 9.5}]}, "ground_state": {"method": "r²SCAN", "program": "dft", "energy_above_hull_meV_per_atom": 108}, "notes_on_the_results": {"notes": ["By their coarse meshes of k-points, the list's energies can be several meV off.", "The polarisation is averaged over about 0.1 eV, and is negative since it favours the minority spin.", "Another structure of this formula, one from our own calculations in space group P-3m1, lies 34 meV per atom below the crystal.", "DFT often gives a metal weak moments that the real one lacks, so this one's may not be real.", "This is the lowest state found from nine collinear starts. The list's distances and energies, per Hf or Zr atom, are from rougher runs with fewer k-points, on the structure relaxed from parallel spins. With the full k-points, and relaxed only where that promised a gain, the best other state lies 9.2 meV per Hf or Zr atom higher."]}}